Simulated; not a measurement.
{"formula": "Y2CoP", "space_group": "Amm2", "property": "plasma frequency and Fermi velocity", "method": {"name": "r²SCAN", "program": "The DFT code and BoltzTraP2 26.3.1", "known_error": "In our tests on 28 metals, its plasma frequencies missed the measured ones by 13% in the median and were mostly too high, most of all in the magnets Fe and FeSn, at 1.7 and 2.6 times the measured."}, "notes": ["BoltzTraP2 interpolated the bands from 231 irreducible k-points. The sums over the Fermi surface are at 300 K, without spin–orbit coupling. The plasma frequency is Drude's, unscreened. All electrons are taken to have one mean free path λ, which isn't calculated. Correlations that make electrons heavier are left out.", "These are the figures of the magnetic order that is given, and can change much with that order.", "The remaining notes are on the crystal's structure and ground state.", "r²SCAN puts the magnetic metals Cr, Fe and Co too low in energy beside many of their compounds, so one that has been made can seem unstable, most of all where that element is among its competing phases.", "r²SCAN can give a metal moments that are too large, or that the real one lacks, and can choose the wrong order."], "structure": {"cell": {"a": 3.985, "b": 3.898, "c": 10.584}, "sites": [["Y", "2a", 0, 0, 0], ["Y", "2b", 0.5, 0, 0.2785], ["Co", "2a", 0, 0, 0.7111], ["P", "2b", 0.5, 0, 0.5698]], "relaxed_in": "r²SCAN", "starting_structure": "a calculated one from the Alexandria database"}, "values": {"plasma_frequency_eV": 2.61, "rms_fermi_velocity_1e5_m_per_s": 3.29, "resistivity_times_mean_free_path_1e-16_ohm_m2": 24.4, "lowest_plasma_frequency_eV": 2.16, "highest_plasma_frequency_eV": 3.09, "resistivity_times_mean_free_path_along_best_axis_1e-16_ohm_m2": 17.9, "resistivity_times_mean_free_path_along_worst_axis_1e-16_ohm_m2": 36.6}, "ground_state": {"method": "r²SCAN", "program": "dft", "energy_above_hull_meV_per_atom": 77, "magnetic_order": "antiferromagnetic"}, "notes_on_the_results": {"notes": ["The plasma frequency is 3.09 eV along b, 2.50 along a and 2.16 along c, with a root mean square of 2.61. On their own k-mesh, these sums have 0.50 states per eV and atom at the Fermi level.", "The resistivity times λ is 17.9 × 10⁻¹⁶ Ω m² along b, 25.3 along a and 36.6 along c, with a harmonic mean of 24.4."]}, "run_times": {"this_property": ["r²SCAN single point with band energies, 3 runs (8 atoms, 1,512 k-points, spin-polarised): from 42 s (bands at 98 k-points) to 68 s (bands at 320 k-points) on 16 vCPUs (AMD EPYC), summing to 2.5 min.", "BoltzTraP2, band interpolation and Boltzmann transport, 2 runs (8 atoms, 8 bands): 2 s (98 irreducible k-points) and 3 s (231 irreducible k-points) on 4 vCPUs (Intel Xeon).", "Together these used 41 vCPU-minutes."]}}